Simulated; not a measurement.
{"formula": "NiSi", "space_group": "Pnma", "property": "the elastic constants, and the bulk, shear and Young's moduli", "method": {"name": "small strains, starting from the crystal as relaxed in optB88-vdW", "program": "VASP 6.6.1", "run_in": "optB88-vdW", "as_run": ["VASP strained the relaxed crystal, in optB88-vdW."], "in_general": "The cell is strained slightly along each independent direction, its atoms are relaxed, and the elastic constants are read from the stresses, in the ground state's own method and magnetic order. The moduli are Hill's means for a dense polycrystal at 0 K. They say how a perfect crystal gives at first, and nothing of when it yields or breaks. Our DFT code, VASP or ABINIT gives the forces and stresses, and our own scripts fit the constants to them. Outside our DFT code they also relax the atoms, and they correct VASP's stress for its cutoff."}, "notes": ["VASP strained the relaxed crystal, in optB88-vdW."], "structure": {"cell": {"a": 5.184, "b": 3.379, "c": 5.635}, "sites": [["Ni", "4c", 0.0067, 0.25, 0.1903], ["Si", "4c", 0.1819, 0.25, 0.5837]], "relaxed_in": "optB88-vdW", "starting_structure": "a measured one from the Crystallography Open Database"}, "values": {"bulk_modulus_in_GPa": 159, "shear_modulus_in_GPa": 81, "Young's_modulus_in_GPa": 207}, "notes_on_the_results": {"notes": ["Elastic constants in GPa (atoms relaxed under strains of about 2%, x along a and y in the plane of a and b): C₁₁ = 259, C₁₂ = 150, C₁₃ = 93.8, C₂₂ = 213, C₂₃ = 128, C₃₃ = 222, C₄₄ = 97.8, C₅₅ = 125, C₆₆ = 118.", "A polycrystal, by Hill's mean: bulk modulus 159 GPa, shear modulus 80.7 GPa, Young's modulus 207 GPa, Poisson's ratio 0.28."]}, "run_times": {"this_calculation": ["The learned potential PET-OMat, finite-difference Hessian to precondition DFT's relaxation, 6 runs (8 atoms): 10 to 11 s each on 4 vCPUs (AMD EPYC), summing to 63 s.", "VASP, optB88-vdW relaxation in a fixed cell for the elastic constants, 6 runs (8 atoms, 3,120 k-points): from 16 min to 45 min (both of those: 3 steps) on 16 vCPUs, summing to 3.4 h.", "Together these used 55 vCPU-hours."]}}